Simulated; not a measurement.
{"material": "LaZn on AlN(0001)", "family": "contacts to nitride semiconductors", "design": {"semiconductor": "AlN", "face": "(0001)", "contact": "LaZn"}, "name": "LaZn on AlN(0001)", "semiconductor": "AlN", "semiconductor_face": "(0001)", "contact": "LaZn", "contact_structure": "relaxed from COD 9008827", "contact_space_group": "Pm-3m", "spin": "none, so any magnetic order is left out", "terminating_element": null, "segregated_element": null, "method": "Periodic cells of alternating semiconductor and contact, each with two interfaces and its own orientation of the contact, which takes the strain. The learned potential PET-MAD chose each cell's endings and arrangement. Our DFT code then relaxed all but the semiconductor's middle in r²SCAN (PAW, 480 eV). A barrier joins r²SCAN's Fermi level to the bulk's HSE06 band edges through the electrostatic potential in that middle, with spin–orbit coupling in the valence edge. It is the named face's, and the interface energy is the mean of that face's and the opposite one's. The interface energy is against the bulk semiconductor and the strained contact, whose strain energy is the learned potential's, at the chemical potentials given, which are in the middle of any range that is left free, and against the pure element for any added atoms. That with no reservoir has each cell at the potentials that favour it least, of those that the two crystals allow. A relaxation has settled once its forces are under 0.12 eV/Å and the next step promises under 0.03 eV, or once they are under 0.35 eV/Å and two steps have gained under 0.03 eV.", "check_against_measurements": {"summary": "This method failed its comparison with measurements on such contacts. Against published electron barriers of 13 contacts on GaN and AlN, it was 1.16 eV off (root mean square), though studies of n-type and p-type layers differ by more than that among themselves. Within one study, the difference between two contacts was 1.00 eV off, which is worse than the 0.42 eV of predicting none. AlGaN₂, BN, most compounds and interface energies are unchecked. That comparison came before the search was made to favour stoichiometric faces, and a rerun of most of its cases was still worse than predicting none. The calculated gaps of GaN and AlN are 3.15 and 5.61 eV, against a measured 3.43 (Liu et al., MRS Proceedings) and 6.02 (Physical Review B 82, 075208, 2010). So these values are this method's, and aren't known to be a real contact's.", "properties": {}}, "notes": ["with one cell, the barrier is that of the arrangement found, and another search could give a different one", "on this polar face the barrier is rough, as the potential's slope in the semiconductor's middle is followed in a straight line to the face", "every interface is clean and at 0 K; the search lets the outer 3 to 4 Å of each crystal mix, which for a reactive metal can take up most or all of the contact, as that may be only 11 Å thick", "the search is short and can miss the lowest arrangement, and the barriers have no image lowering or band bending", "the k-mesh is shifted to leave out the zone's centre, so states at a band's very edge aren't sampled; a negative barrier means that the Fermi level lies in the band, and its size is rough", "VASP supplied the band edges' small steps from the k-mesh to the true extrema, and the spin–orbit shift", "in choosing the cells, any more or less N than a stoichiometric face has was priced at whichever end of the semiconductor's range of chemical potentials favours it least", "the search could add or remove outer atoms, so the element that meets the contact needn't be the one that usually ends this face"], "electron_barrier_eV": 2.59, "hole_barrier_eV": 3.02, "hse06_band_gap_eV": 5.61, "interface_energy_J_per_m2": 1.2, "interface_energy_with_no_reservoir_J_per_m2": 1.26, "values_are": "means over the cells", "cells_without_a_result": 0, "barrier_standard_error_eV": 0.27, "barrier_standard_error_is": "from the 0.27 eV by which such a contact's cells usually scatter", "chemical_potentials_against_the_elements_eV": {"Al": -1.63, "N": -1.63, "La": -0.34, "Zn": -0.34}, "cells": [{"contact_face": "(100)", "contact_strains_percent": [1.4, -2.5], "area_angstrom2": 41.8, "formula": "Al45La12N45Zn11", "electron_barrier_eV": 2.59, "hole_barrier_eV": 3.02, "interface_energy_J_per_m2": 1.2, "rough_electron_barrier_at_the_opposite_face_eV": 2.53, "k_mesh": [6, 4, 1], "largest_force_eV_per_angstrom": 0.107, "relaxation_settled": true, "thickest_mixed_layer_angstrom": 0.0, "contact_atoms": 23, "contact_atoms_over_3.6_angstrom_from_the_semiconductors": 15, "structure_from_the_learned_potential": {"lattice_angstrom": [[0.0, 5.38, 0.0], [-7.765, -2.69, 0.0], [-3.074, -1.078, 37.164]], "species": ["Zn", "Zn", "Zn", "La", "La", "La", "N", "N", "N", "N", "N", "Al", "Al", "Al", "Al", "Al", "N", "N", "N", "N", "N", "Al", "Al", "Al", "Al", "Al", "N", "N", "N", "N", "N", "Al", "Al", "Al", "Al", "Al", "N", "N", "N", "N", "N", "Al", "Al", "Al", "Al", "Al", "N", "N", "N", "N", "N", "Al", "Al", "Al", "Al", "Al", "N", "N", "N", "N", "N", "Al", "Al", "Al", "Al", "Al", "N", "N", "N", "N", "N", "Al", "Al", "Al", "Al", "Al", "N", "N", "N", "N", "N", "Al", "Al", "Al", "Al", "Al", "N", "N", "N", "N", "N", "Al", "Al", "Al", "Al", "Al", "Zn", "Zn", "La", "La", "La", "Zn", "Zn", "Zn", "La", "La", "La", "Zn", "Zn", "Zn", "La", "La", "La"], "cartesian_positions_angstrom": [[-2.564, 1.037, -14.329], [-5.273, -1.63, -14.322], [-0.029, 3.895, -14.266], [-0.046, 1.16, -12.421], [-5.114, 1.061, -12.326], [-2.718, 3.743, -12.318], [-4.638, 2.629, -10.392], [-3.127, -0.064, -10.392], [-1.539, 2.696, -10.354], [-6.23, 0.013, -10.345], [-7.764, -2.618, -10.241], [-3.078, 1.736, -9.71], [-4.691, -0.95, -9.708], [-1.522, 4.502, -9.644], [-6.24, 1.819, -9.638], [-7.764, -0.824, -9.574], [-3.099, 1.78, -7.815], [-4.665, -0.911, -7.814], [-1.556, 4.482, -7.776], [-6.21, 1.794, -7.771], [0.0, 1.812, -7.726], [-3.116, -0.006, -7.182], [-4.648, 2.683, -7.18], [-0.002, 0.002, -7.155], [-1.568, 2.691, -7.153], [-6.196, 0.002, -7.153], [-6.205, -0.001, -5.274], [-3.11, -0.002, -5.292], [-4.655, 2.689, -5.29], [-0.0, -0.002, -5.275], [-1.561, 2.69, -5.274], [-0.001, 1.795, -4.674], [-4.656, -0.9, -4.672], [-6.209, 1.794, -4.673], [-1.556, 4.484, -4.673], [-3.109, 1.789, -4.672], [0.0, 1.793, -2.781], [-4.659, -0.897, -2.781], [-6.212, 1.793, -2.781], [-1.553, 4.483, -2.781], [-3.106, 1.793, -2.781], [-6.212, 0.0, -2.193], [-3.106, 0.0, -2.193], [-4.659, 2.69, -2.193], [0.0, 0.0, -2.193], [-1.553, 2.69, -2.193], [-6.212, 0.0, -0.294], [-3.106, 0.0, -0.294], [-4.659, 2.69, -0.294], [0.0, 0.0, -0.294], [-1.553, 2.69, -0.294], [0.0, 1.793, 0.294], [-4.659, -0.897, 0.294], [-6.212, 1.793, 0.294], [-1.553, 4.483, 0.294], [-3.106, 1.793, 0.294], [0.0, 1.793, 2.193], [-4.659, -0.897, 2.193], [-6.212, 1.793, 2.193], [-1.553, 4.483, 2.193], [-3.106, 1.793, 2.193], [-6.212, 0.0, 2.781], [-3.106, 0.0, 2.781], [-4.659, 2.69, 2.781], [0.0, 0.0, 2.781], [-1.553, 2.69, 2.781], [-6.207, -0.003, 4.694], [-3.106, 0.004, 4.689], [-4.651, 2.692, 4.689], [-0.004, -0.003, 4.694], [-1.56, 2.692, 4.689], [-0.007, 1.797, 5.247], [-4.648, -0.898, 5.267], [-6.204, 1.797, 5.247], [-1.564, 4.482, 5.267], [-3.106, 1.79, 5.275], [-6.199, 1.802, 7.155], [-0.012, 1.802, 7.155], [-4.64, -0.899, 7.191], [-1.571, 4.481, 7.191], [-3.105, 1.788, 7.203], [-0.001, 5.381, 7.682], [-6.21, 0.001, 7.682], [-4.653, 2.689, 7.756], [-1.558, 2.689, 7.756], [-3.106, 0.01, 7.796], [-7.76, 2.685, 9.572], [-6.219, -0.005, 9.573], [-4.665, 2.684, 9.699], [-1.548, 2.685, 9.698], [-3.108, 0.018, 9.775], [-7.745, -0.917, 10.185], [-6.234, 1.773, 10.186], [-4.692, -0.895, 10.258], [-1.523, 4.485, 10.257], [-3.107, 1.852, 10.396], [-0.111, 0.012, 12.248], [-6.098, 0.015, 12.25], [-3.106, -0.125, 13.077], [-1.012, 2.721, 13.415], [-5.206, 2.72, 13.427], [-5.898, 0.025, 15.077], [-0.303, 0.023, 15.08], [-3.1, 2.674, 15.597], [-3.108, -0.008, 16.93], [-0.448, 2.693, 17.261], [-5.759, 2.686, 17.267], [-3.099, 2.707, 18.964], [-0.587, 5.384, 19.06], [-5.623, -0.008, 19.061], [-3.109, 0.025, 20.848], [-0.511, 2.688, 20.958], [-5.707, 2.68, 20.957]]}, "structure_relaxed_in_r2scan": {"lattice_angstrom": [[0.0, 5.38, 0.0], [-7.765, -2.69, 0.0], [-3.082, -1.077, 37.242]], "species": ["Zn", "Zn", "Zn", "La", "La", "La", "N", "N", "N", "N", "N", "Al", "Al", "Al", "Al", "Al", "N", "N", "N", "N", "N", "Al", "Al", "Al", "Al", "Al", "N", "N", "N", "N", "N", "Al", "Al", "Al", "Al", "Al", "N", "N", "N", "N", "N", "Al", "Al", "Al", "Al", "Al", "N", "N", "N", "N", "N", "Al", "Al", "Al", "Al", "Al", "N", "N", "N", "N", "N", "Al", "Al", "Al", "Al", "Al", "N", "N", "N", "N", "N", "Al", "Al", "Al", "Al", "Al", "N", "N", "N", "N", "N", "Al", "Al", "Al", "Al", "Al", "N", "N", "N", "N", "N", "Al", "Al", "Al", "Al", "Al", "Zn", "Zn", "La", "La", "La", "Zn", "Zn", "Zn", "La", "La", "La", "Zn", "Zn", "Zn", "La", "La", "La"], "cartesian_positions_angstrom": [[-2.602, 1.064, -14.328], [-5.226, -1.625, -14.325], [-0.03, 3.861, -14.269], [-0.036, 1.13, -12.444], [-5.135, 1.069, -12.363], [-2.691, 3.757, -12.353], [-4.643, 2.631, -10.334], [-3.122, -0.062, -10.332], [-1.542, 2.706, -10.301], [-6.225, 0.021, -10.296], [-7.764, -2.615, -10.212], [-3.082, 1.742, -9.704], [-4.686, -0.945, -9.701], [-1.527, 4.507, -9.638], [-6.236, 1.822, -9.633], [-7.764, -0.823, -9.576], [-3.098, 1.782, -7.782], [-4.665, -0.911, -7.781], [-1.554, 4.486, -7.746], [-6.212, 1.799, -7.743], [0.001, 1.813, -7.706], [-3.116, -0.004, -7.183], [-4.648, 2.684, -7.181], [-0.001, 0.006, -7.158], [-1.566, 2.694, -7.159], [-6.196, 0.005, -7.159], [-6.204, -0.0, -5.263], [-3.107, -0.001, -5.277], [-4.657, 2.69, -5.275], [0.0, 0.004, -5.261], [-1.561, 2.69, -5.262], [-0.0, 1.799, -4.682], [-4.655, -0.899, -4.68], [-6.21, 1.794, -4.681], [-1.554, 4.484, -4.681], [-3.11, 1.79, -4.68], [0.0, 1.793, -2.781], [-4.659, -0.897, -2.781], [-6.212, 1.793, -2.781], [-1.553, 4.483, -2.781], [-3.106, 1.793, -2.781], [-6.212, 0.0, -2.193], [-3.106, 0.0, -2.193], [-4.659, 2.69, -2.193], [0.0, 0.0, -2.193], [-1.553, 2.69, -2.193], [-6.212, 0.0, -0.294], [-3.106, 0.0, -0.294], [-4.659, 2.69, -0.294], [0.0, 0.0, -0.294], [-1.553, 2.69, -0.294], [0.0, 1.793, 0.294], [-4.659, -0.897, 0.294], [-6.212, 1.793, 0.294], [-1.553, 4.483, 0.294], [-3.106, 1.793, 0.294], [0.0, 1.793, 2.193], [-4.659, -0.897, 2.193], [-6.212, 1.793, 2.193], [-1.553, 4.483, 2.193], [-3.106, 1.793, 2.193], [-6.212, 0.0, 2.781], [-3.106, 0.0, 2.781], [-4.659, 2.69, 2.781], [0.0, 0.0, 2.781], [-1.553, 2.69, 2.781], [-6.208, -0.003, 4.68], [-3.106, 0.002, 4.68], [-4.651, 2.691, 4.68], [-0.003, -0.003, 4.68], [-1.56, 2.691, 4.68], [-0.005, 1.796, 5.261], [-4.65, -0.898, 5.28], [-6.206, 1.795, 5.26], [-1.561, 4.482, 5.28], [-3.106, 1.788, 5.288], [-6.201, 1.798, 7.152], [-0.009, 1.798, 7.152], [-4.644, -0.899, 7.186], [-1.567, 4.481, 7.186], [-3.105, 1.787, 7.199], [0.004, 5.379, 7.717], [-6.214, -0.0, 7.717], [-4.658, 2.687, 7.778], [-1.553, 2.688, 7.778], [-3.105, 0.005, 7.813], [-7.755, 2.683, 9.592], [-6.219, -0.007, 9.593], [-4.664, 2.684, 9.691], [-1.548, 2.686, 9.692], [-3.106, 0.016, 9.764], [-7.747, -0.918, 10.242], [-6.228, 1.77, 10.248], [-4.694, -0.899, 10.288], [-1.516, 4.484, 10.288], [-3.106, 1.845, 10.389], [-0.144, 0.042, 12.327], [-6.066, 0.014, 12.33], [-3.102, -0.098, 13.187], [-0.983, 2.755, 13.546], [-5.236, 2.716, 13.553], [-5.903, 0.018, 15.173], [-0.318, 0.053, 15.176], [-3.102, 2.726, 15.728], [-3.12, 0.044, 17.196], [-0.417, 2.714, 17.396], [-5.805, 2.718, 17.408], [-3.112, 2.753, 19.106], [-0.573, 5.381, 19.248], [-5.656, 0.017, 19.249], [-3.109, 0.064, 21.041], [-0.549, 2.698, 21.096], [-5.675, 2.697, 21.095]]}}], "notes_on_the_results": {"notes": ["the search could add or remove atoms at the chemical potentials given, as if from a reservoir, and the interface energy includes what that gained; had the two crystals been their only source, with pure elements left over, the same cells would give 1.26 J/m², or less if those elements reacted in turn"]}, "run_times": ["structure search with the learned potential PET-MAD, 2 runs (64 to 113 atoms): 350 to 509 s each on 16 vCPUs (AMD EPYC).", "r²SCAN relaxation in our DFT code (113 atoms): 177 s on 16 vCPUs (Intel Xeon).", "r²SCAN single point in our DFT code (113 atoms): 352 s on 16 vCPUs (Intel Xeon)."]}